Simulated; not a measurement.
{"material": "amorphous Ba₀.₆Si₀.₄O₁.₄ on 4H-SiC", "family": "amorphous insulators on GaN and silicon carbide", "design": {"channel": "4H-SiC", "host": "Ba", "guest": "Si", "share": 0.4, "nitrogen": 0}, "what": "one periodic stack of amorphous Ba₀.₆Si₀.₄O₁.₄ and 4H-SiC(0001), with two interfaces", "formula": "Ba24C120H24O68Si136", "method": "Quenched from the melt with the learned potential PET-MAD, and partly relaxed in r²SCAN with the channel's inner planes held. The barriers use this stack's line-up, HSE06 edges for the channel, and dielectric-dependent PBE0 edges for the vibrating glass. The channel is two mirrored halves, whose backs are capped with hydrogen and face each other across a gap.", "check_against_measurements": {"summary": "Barriers for holes were compared with 18 photoemission values from three groups, mostly of simple oxides on GaN. A change of insulator within one group's values was 0.63 eV off, against 1.03 eV for predicting no change, but among the metal oxides alone it was hardly better than predicting no change. Barriers for electrons failed the same check (1.6 eV off, no better than no change), and oxynitrides, the interface's own dipole and the other properties are unchecked.", "properties": {"barrier for holes": {"bar": "missed, with an error in a change of 0.63 eV, where 0.5 was allowed and predicting no change gives 1.03", "least_change_taken_as_resolved": "0.65 eV"}}, "failed": {"barrier for electrons": "an error in a change of 1.63 eV, against a bar of 0.50 and 1.60 for predicting no change"}}, "known_limit": "Against 12 measured cases on GaN and SiC, ten of this method's conduction edges were within about 0.8 eV, as often high as low. MgO's was about 3 eV too low, and that of an oxide of Al and Ti 1.5 eV too high. So a change in the barrier for electrons between insulators was no better than predicting none.", "caveats": ["By our own rule, a cell is partly crystallised if its cations' strongest Bragg peak is over half a perfect crystal's. Glassy ones have 0.15 to 0.4 of it, and some lie between.", "The hybrid's gaps of these glasses can miss those of real films by about 2 eV either way. Silica's is 9.9 eV against a measured 8.9 (Afanas'ev and Stesmans, 2000), and MgO's barriers on GaN are 2.3 eV for holes and 0.1 for electrons, against a measured 1.2 and 2.8 (Supardan and colleagues, 2019)."], "quench_ps": 13.8, "partly_crystallised": false, "strongest_bragg_peak_of_the_cations": 0.262, "barriers_ev": {"electrons": 0.771, "holes": 2.368}, "r2scan_gap_at_one_k_point_ev": 2.737, "largest_force_left_ev_angstrom": 0.16, "structure_from_learned_potential": {"lattice_angstrom": [[9.228, 5.328, 0.0], [-9.228, 5.328, 0.0], [0.0, 0.0, 50.858]], "sites_fractional": [["Si", 0.0032, 0.5082, 0.5391], ["Si", 0.1675, 0.8315, 0.5369], ["Si", 0.004, 0.9997, 0.5415], ["Si", 0.1703, 0.3304, 0.5402], ["Si", 0.3333, 0.6664, 0.5411], ["Si", 0.3331, 0.1633, 0.537], ["Si", 0.5002, 0.502, 0.5388], ["Si", 0.6672, 0.8337, 0.5382], ["Si", 0.4981, 0.9979, 0.5374], ["Si", 0.6669, 0.333, 0.5395], ["Si", 0.8312, 0.6655, 0.5379], ["Si", 0.8373, 0.1775, 0.5397], ["C", 0.1708, 0.6684, 0.5259], ["C", 0.3339, 0.9989, 0.5246], ["C", 0.1668, 0.164, 0.5265], ["C", 0.3339, 0.5001, 0.5273], ["C", 0.5007, 0.8327, 0.5269], ["C", 0.5006, 0.3343, 0.5274], ["C", 0.6662, 0.6674, 0.5256], ["C", 0.8362, 0.0048, 0.5287], ["C", 0.6666, 0.167, 0.5268], ["C", 0.8312, 0.4991, 0.5265], ["C", 0.9991, 0.832, 0.5269], ["C", 0.0048, 0.338, 0.5273], ["Si", 0.1676, 0.6666, 0.4892], ["Si", 0.3332, 0.9995, 0.4884], ["Si", 0.1661, 0.166, 0.4895], ["Si", 0.3331, 0.5001, 0.4899], ["Si", 0.4997, 0.8327, 0.4894], ["Si", 0.5003, 0.3339, 0.4895], ["Si", 0.6662, 0.6666, 0.4889], ["Si", 0.8342, 0.0014, 0.4902], ["Si", 0.667, 0.1669, 0.4894], ["Si", 0.8329, 0.4997, 0.4894], ["Si", 0.9997, 0.8333, 0.4895], ["Si", 0.0012, 0.3342, 0.4899], ["C", 0.1667, 0.5, 0.4771], ["C", 0.3333, 0.8333, 0.4771], ["C", 0.1667, 1.0, 0.4771], ["C", 0.3333, 0.3333, 0.4771], ["C", 0.5, 0.6667, 0.4771], ["C", 0.5, 0.1667, 0.4771], ["C", 0.6667, 0.5, 0.4771], ["C", 0.8333, 0.8333, 0.4771], ["C", 0.6667, 1.0, 0.4771], ["C", 0.8333, 0.3333, 0.4771], ["C", 0.0, 0.6667, 0.4771], ["C", 0.0, 0.1667, 0.4771], ["Si", 0.1667, 0.5, 0.4398], ["Si", 0.3333, 0.8333, 0.4398], ["Si", 0.1667, 1.0, 0.4398], ["Si", 0.3333, 0.3333, 0.4398], ["Si", 0.5, 0.6667, 0.4398], ["Si", 0.5, 0.1667, 0.4398], ["Si", 0.6667, 0.5, 0.4398], ["Si", 0.8333, 0.8333, 0.4398], ["Si", 0.6667, 1.0, 0.4398], ["Si", 0.8333, 0.3333, 0.4398], ["Si", 0.0, 0.6667, 0.4398], ["Si", 0.0, 0.1667, 0.4398], ["C", 0.1667, 0.6667, 0.4274], ["C", 0.3333, 0.0, 0.4274], ["C", 0.1667, 0.1667, 0.4274], ["C", 0.3333, 0.5, 0.4274], ["C", 0.5, 0.8333, 0.4274], ["C", 0.5, 0.3333, 0.4274], ["C", 0.6667, 0.6667, 0.4274], ["C", 0.8333, 0.0, 0.4274], ["C", 0.6667, 0.1667, 0.4274], ["C", 0.8333, 0.5, 0.4274], ["C", 0.0, 0.8333, 0.4274], ["C", 0.0, 0.3333, 0.4274], ["Si", 0.1667, 0.6667, 0.3903], ["Si", 0.3333, 0.0, 0.3903], ["Si", 0.1667, 0.1667, 0.3903], ["Si", 0.3333, 0.5, 0.3903], ["Si", 0.5, 0.8333, 0.3903], ["Si", 0.5, 0.3333, 0.3903], ["Si", 0.6667, 0.6667, 0.3903], ["Si", 0.8333, 0.0, 0.3903], ["Si", 0.6667, 0.1667, 0.3903], ["Si", 0.8333, 0.5, 0.3903], ["Si", 0.0, 0.8333, 0.3903], ["Si", 0.0, 0.3333, 0.3903], ["C", 1.0, 0.5, 0.378], ["C", 0.1667, 0.8333, 0.378], ["C", 0.0, 0.0, 0.378], ["C", 0.1667, 0.3333, 0.378], ["C", 0.3333, 0.6667, 0.378], ["C", 0.3333, 0.1667, 0.378], ["C", 0.5, 0.5, 0.378], ["C", 0.6667, 0.8333, 0.378], ["C", 0.5, 1.0, 0.378], ["C", 0.6667, 0.3333, 0.378], ["C", 0.8333, 0.6667, 0.378], ["C", 0.8333, 0.1667, 0.378], ["Si", 1.0, 0.5, 0.3408], ["Si", 0.1667, 0.8333, 0.3408], ["Si", 0.0, 0.0, 0.3408], ["Si", 0.1667, 0.3333, 0.3408], ["Si", 0.3333, 0.6667, 0.3408], ["Si", 0.3333, 0.1667, 0.3408], ["Si", 0.5, 0.5, 0.3408], ["Si", 0.6667, 0.8333, 0.3408], ["Si", 0.5, 1.0, 0.3408], ["Si", 0.6667, 0.3333, 0.3408], ["Si", 0.8333, 0.6667, 0.3408], ["Si", 0.8333, 0.1667, 0.3408], ["C", 0.1667, 0.6667, 0.3284], ["C", 0.3333, 0.0, 0.3284], ["C", 0.1667, 0.1667, 0.3284], ["C", 0.3333, 0.5, 0.3284], ["C", 0.5, 0.8333, 0.3284], ["C", 0.5, 0.3333, 0.3284], ["C", 0.6667, 0.6667, 0.3284], ["C", 0.8333, 0.0, 0.3284], ["C", 0.6667, 0.1667, 0.3284], ["C", 0.8333, 0.5, 0.3284], ["C", 0.0, 0.8333, 0.3284], ["C", 0.0, 0.3333, 0.3284], ["H", 0.1667, 0.6667, 0.3074], ["H", 0.3333, 0.0, 0.3074], ["H", 0.1667, 0.1667, 0.3074], ["H", 0.3333, 0.5, 0.3074], ["H", 0.5, 0.8333, 0.3074], ["H", 0.5, 0.3333, 0.3074], ["H", 0.6667, 0.6667, 0.3074], ["H", 0.8333, 0.0, 0.3074], ["H", 0.6667, 0.1667, 0.3074], ["H", 0.8333, 0.5, 0.3074], ["H", 0.0, 0.8333, 0.3074], ["H", 0.0, 0.3333, 0.3074], ["Si", 0.9969, 0.4967, 0.0013], ["Si", 0.1701, 0.8336, 0.9991], ["Si", 0.0032, 0.0035, 0.9977], ["Si", 0.1638, 0.333, 0.001], ["Si", 0.3261, 0.6634, 0.0002], ["Si", 0.3364, 0.1711, 0.0002], ["Si", 0.501, 0.4994, 0.0004], ["Si", 0.6586, 0.8342, 0.9991], ["Si", 0.5036, 0.0047, 0.0012], ["Si", 0.6679, 0.3356, 0.0018], ["Si", 0.8355, 0.6694, 0.9974], ["Si", 0.8341, 0.1677, 0.0018], ["C", 0.1629, 0.6651, 0.0127], ["C", 0.3344, 0.0028, 0.0118], ["C", 0.1686, 0.1689, 0.012], ["C", 0.3332, 0.5002, 0.0117], ["C", 0.4941, 0.832, 0.0125], ["C", 0.5011, 0.3349, 0.0137], ["C", 0.6669, 0.6698, 0.0108], ["C", 0.831, 0.9978, 0.0114], ["C", 0.6688, 0.1697, 0.0135], ["C", 0.8337, 0.5029, 0.0123], ["C", 0.0026, 0.8354, 0.0107], ["C", 0.0001, 0.3334, 0.0142], ["Si", 0.1658, 0.6666, 0.0497], ["Si", 0.333, 0.0004, 0.0493], ["Si", 0.1668, 0.1667, 0.0493], ["Si", 0.3334, 0.5001, 0.0494], ["Si", 0.499, 0.8328, 0.0496], ["Si", 0.5, 0.3335, 0.0501], ["Si", 0.6673, 0.6677, 0.0488], ["Si", 0.8329, 0.9989, 0.049], ["Si", 0.6671, 0.1672, 0.0502], ["Si", 0.8336, 0.5012, 0.0495], ["Si", 0.0004, 0.8336, 0.0485], ["Si", 0.0001, 0.3333, 0.0504], ["C", 0.1667, 0.5, 0.0618], ["C", 0.3333, 0.8333, 0.0618], ["C", 0.1667, 1.0, 0.0618], ["C", 0.3333, 0.3333, 0.0618], ["C", 0.5, 0.6667, 0.0618], ["C", 0.5, 0.1667, 0.0618], ["C", 0.6667, 0.5, 0.0618], ["C", 0.8333, 0.8333, 0.0618], ["C", 0.6667, 1.0, 0.0618], ["C", 0.8333, 0.3333, 0.0618], ["C", 0.0, 0.6667, 0.0618], ["C", 0.0, 0.1667, 0.0618], ["Si", 0.1667, 0.5, 0.099], ["Si", 0.3333, 0.8333, 0.099], ["Si", 0.1667, 1.0, 0.099], ["Si", 0.3333, 0.3333, 0.099], ["Si", 0.5, 0.6667, 0.099], ["Si", 0.5, 0.1667, 0.099], ["Si", 0.6667, 0.5, 0.099], ["Si", 0.8333, 0.8333, 0.099], ["Si", 0.6667, 1.0, 0.099], ["Si", 0.8333, 0.3333, 0.099], ["Si", 0.0, 0.6667, 0.099], ["Si", 0.0, 0.1667, 0.099], ["C", 0.1667, 0.6667, 0.1114], ["C", 0.3333, 0.0, 0.1114], ["C", 0.1667, 0.1667, 0.1114], ["C", 0.3333, 0.5, 0.1114], ["C", 0.5, 0.8333, 0.1114], ["C", 0.5, 0.3333, 0.1114], ["C", 0.6667, 0.6667, 0.1114], ["C", 0.8333, 0.0, 0.1114], ["C", 0.6667, 0.1667, 0.1114], ["C", 0.8333, 0.5, 0.1114], ["C", 0.0, 0.8333, 0.1114], ["C", 0.0, 0.3333, 0.1114], ["Si", 0.1667, 0.6667, 0.1485], ["Si", 0.3333, 0.0, 0.1485], ["Si", 0.1667, 0.1667, 0.1485], ["Si", 0.3333, 0.5, 0.1485], ["Si", 0.5, 0.8333, 0.1485], ["Si", 0.5, 0.3333, 0.1485], ["Si", 0.6667, 0.6667, 0.1485], ["Si", 0.8333, 0.0, 0.1485], ["Si", 0.6667, 0.1667, 0.1485], ["Si", 0.8333, 0.5, 0.1485], ["Si", 0.0, 0.8333, 0.1485], ["Si", 0.0, 0.3333, 0.1485], ["C", 1.0, 0.5, 0.1608], ["C", 0.1667, 0.8333, 0.1608], ["C", 0.0, 0.0, 0.1608], ["C", 0.1667, 0.3333, 0.1608], ["C", 0.3333, 0.6667, 0.1608], ["C", 0.3333, 0.1667, 0.1608], ["C", 0.5, 0.5, 0.1608], ["C", 0.6667, 0.8333, 0.1608], ["C", 0.5, 1.0, 0.1608], ["C", 0.6667, 0.3333, 0.1608], ["C", 0.8333, 0.6667, 0.1608], ["C", 0.8333, 0.1667, 0.1608], ["Si", 1.0, 0.5, 0.198], ["Si", 0.1667, 0.8333, 0.198], ["Si", 0.0, 0.0, 0.198], ["Si", 0.1667, 0.3333, 0.198], ["Si", 0.3333, 0.6667, 0.198], ["Si", 0.3333, 0.1667, 0.198], ["Si", 0.5, 0.5, 0.198], ["Si", 0.6667, 0.8333, 0.198], ["Si", 0.5, 1.0, 0.198], ["Si", 0.6667, 0.3333, 0.198], ["Si", 0.8333, 0.6667, 0.198], ["Si", 0.8333, 0.1667, 0.198], ["C", 0.1667, 0.6667, 0.2104], ["C", 0.3333, 0.0, 0.2104], ["C", 0.1667, 0.1667, 0.2104], ["C", 0.3333, 0.5, 0.2104], ["C", 0.5, 0.8333, 0.2104], ["C", 0.5, 0.3333, 0.2104], ["C", 0.6667, 0.6667, 0.2104], ["C", 0.8333, 0.0, 0.2104], ["C", 0.6667, 0.1667, 0.2104], ["C", 0.8333, 0.5, 0.2104], ["C", 0.0, 0.8333, 0.2104], ["C", 0.0, 0.3333, 0.2104], ["H", 0.1667, 0.6667, 0.2315], ["H", 0.3333, 0.0, 0.2315], ["H", 0.1667, 0.1667, 0.2315], ["H", 0.3333, 0.5, 0.2315], ["H", 0.5, 0.8333, 0.2315], ["H", 0.5, 0.3333, 0.2315], ["H", 0.6667, 0.6667, 0.2315], ["H", 0.8333, 0.0, 0.2315], ["H", 0.6667, 0.1667, 0.2315], ["H", 0.8333, 0.5, 0.2315], ["H", 0.0, 0.8333, 0.2315], ["H", 0.0, 0.3333, 0.2315], ["O", 0.5227, 0.3477, 0.9254], ["Ba", 0.8556, 0.0283, 0.606], ["O", 0.4349, 0.9659, 0.7533], ["Si", 0.2522, 0.7396, 0.9477], ["O", 0.3383, 0.1392, 0.5693], ["O", 0.6894, 0.0096, 0.9266], ["O", 0.7197, 0.1882, 0.7564], ["Ba", 0.8674, 0.9209, 0.6687], ["O", 0.6633, 0.8112, 0.571], ["Si", 0.5688, 0.9304, 0.948], ["O", 0.3123, 0.9871, 0.6125], ["O", 0.6922, 0.6551, 0.7094], ["O", 0.6656, 0.1369, 0.6115], ["O", 0.1438, 0.0759, 0.8958], ["Ba", 0.1351, 0.4729, 0.6017], ["O", 0.0373, 0.182, 0.8579], ["O", 0.3071, 0.7174, 0.6912], ["O", 0.9893, 0.3192, 0.9252], ["Ba", 0.1896, 0.8485, 0.8864], ["Si", 0.2536, 0.5772, 0.6708], ["O", 0.4991, 0.4752, 0.9682], ["O", 0.0113, 0.917, 0.8539], ["O", 0.9001, 0.717, 0.8906], ["Ba", 0.2675, 0.2212, 0.6109], ["O", 0.6422, 0.305, 0.6798], ["O", 0.5988, 0.4287, 0.7813], ["Ba", 0.0264, 0.1298, 0.8068], ["O", 0.181, 0.3183, 0.5717], ["Si", 0.3278, 0.0291, 0.7435], ["Si", 0.9897, 0.3246, 0.9563], ["O", 0.8077, 0.6656, 0.5705], ["O", 0.2639, 0.6387, 0.6411], ["O", 0.9175, 0.7027, 0.6587], ["O", 0.1377, 0.6678, 0.9246], ["O", 0.183, 0.9949, 0.8039], ["O", 0.8385, 0.2089, 0.5721], ["Si", 0.0795, 0.8579, 0.784], ["Si", 0.2585, 0.4208, 0.7707], ["Ba", 0.6497, 0.5404, 0.6609], ["O", 0.0854, 0.4592, 0.6801], ["O", 0.656, 0.3384, 0.9693], ["Si", 0.4437, 0.2862, 0.7846], ["O", 0.0623, 0.14, 0.6406], ["Ba", 0.8511, 0.5166, 0.9269], ["O", 0.7468, 0.694, 0.8447], ["O", 0.0158, 0.0197, 0.9667], ["O", 0.4006, 0.1885, 0.7578], ["O", 0.9271, 0.8557, 0.7833], ["Ba", 0.8447, 0.8653, 0.9325], ["Ba", 0.0464, 0.6895, 0.6993], ["O", 0.3012, 0.6503, 0.9681], ["Si", 0.3293, 0.9911, 0.5815], ["Ba", 0.9894, 0.7041, 0.6104], ["O", 0.1859, 0.85, 0.5693], ["Ba", 0.4582, 0.6558, 0.7222], ["O", 0.1972, 0.8274, 0.9673], ["O", 0.6766, 0.9672, 0.6537], ["O", 0.0911, 0.3631, 0.7801], ["O", 0.1641, 0.9173, 0.7552], ["Ba", 0.3565, 0.7983, 0.7966], ["O", 0.0101, 0.9963, 0.573], ["O", 0.0037, 0.5343, 0.5699], ["Ba", 0.6538, 0.6777, 0.8011], ["O", 0.9102, 0.5071, 0.736], ["Si", 0.5153, 0.3382, 0.9561], ["O", 0.6296, 0.8382, 0.9667], ["Si", 0.3113, 0.0641, 0.8265], ["O", 0.3637, 0.1965, 0.9677], ["O", 0.8493, 0.1871, 0.9698], ["O", 0.5221, 0.5202, 0.5717], ["Si", 0.1077, 0.0843, 0.8653], ["O", 0.6318, 0.9136, 0.7747], ["Ba", 0.9777, 0.3083, 0.7265], ["O", 0.3589, 0.5065, 0.6756], ["O", 0.6373, 0.9627, 0.7233], ["O", 0.3386, 0.9437, 0.8392], ["O", 0.3172, 0.0459, 0.7128], ["O", 0.3354, 0.6691, 0.5726], ["Si", 0.7533, 0.2731, 0.5925], ["O", 0.3757, 0.5865, 0.7786], ["Ba", 0.8162, 0.1334, 0.8872], ["Si", 0.6168, 0.016, 0.7521], ["O", 0.41, 0.8411, 0.9331], ["O", 0.2616, 0.3929, 0.7394], ["O", 0.3076, 0.3174, 0.7888], ["O", 0.8356, 0.6644, 0.9659], ["O", 0.5296, 0.0189, 0.9696], ["Ba", 0.8258, 0.2708, 0.6557], ["O", 0.7953, 0.8945, 0.8825], ["O", 0.9893, 0.4695, 0.9688], ["O", 0.8588, 0.4038, 0.6123], ["O", 0.4474, 0.1923, 0.81], ["O", 0.988, 0.0853, 0.7084], ["Ba", 0.2284, 0.231, 0.6911], ["O", 0.6824, 0.6883, 0.6141], ["O", 0.1394, 0.3343, 0.9686], ["O", 0.0818, 0.7153, 0.7924], ["Ba", 0.4855, 0.8442, 0.6151], ["Si", 0.6647, 0.6659, 0.5832], ["Ba", 0.8351, 0.8825, 0.7369], ["O", 0.6672, 0.3231, 0.5719], ["Ba", 0.8801, 0.4492, 0.7824], ["O", 0.2587, 0.1447, 0.8476], ["Si", 0.8488, 0.7938, 0.8678], ["Ba", 0.4979, 0.9968, 0.6826], ["O", 0.4735, 0.9907, 0.5699], ["Ba", 0.249, 0.2954, 0.924], ["Ba", 0.6463, 0.393, 0.7259]]}, "structure_after_r2scan": {"lattice_angstrom": [[9.228, 5.328, 0.0], [-9.228, 5.328, 0.0], [0.0, 0.0, 50.858]], "sites_fractional": [["Si", 0.0027, 0.5072, 0.5394], ["Si", 0.1663, 0.8309, 0.5368], ["Si", 0.002, 0.9964, 0.5409], ["Si", 0.1693, 0.3299, 0.5401], ["Si", 0.3321, 0.6653, 0.5412], ["Si", 0.331, 0.1623, 0.5373], ["Si", 0.4989, 0.5005, 0.5384], ["Si", 0.666, 0.832, 0.5382], ["Si", 0.4963, 0.9972, 0.5375], ["Si", 0.6656, 0.3312, 0.5396], ["Si", 0.8304, 0.664, 0.5371], ["Si", 0.8356, 0.1763, 0.5394], ["C", 0.1698, 0.6676, 0.5259], ["C", 0.3326, 0.9987, 0.5247], ["C", 0.1655, 0.1631, 0.5265], ["C", 0.3332, 0.4996, 0.5272], ["C", 0.4999, 0.8321, 0.5271], ["C", 0.4994, 0.3328, 0.5275], ["C", 0.6652, 0.6664, 0.5254], ["C", 0.8344, 0.0035, 0.5287], ["C", 0.6649, 0.1656, 0.5268], ["C", 0.8303, 0.4972, 0.5265], ["C", 0.9982, 0.8301, 0.5263], ["C", 0.0037, 0.337, 0.5273], ["Si", 0.1675, 0.6664, 0.4894], ["Si", 0.333, 0.9995, 0.4885], ["Si", 0.166, 0.1658, 0.4896], ["Si", 0.3329, 0.5001, 0.4899], ["Si", 0.4995, 0.8326, 0.4896], ["Si", 0.5, 0.3335, 0.4896], ["Si", 0.6659, 0.6665, 0.4888], ["Si", 0.8338, 0.0012, 0.4902], ["Si", 0.6666, 0.1665, 0.4894], ["Si", 0.8328, 0.4992, 0.4894], ["Si", 0.9997, 0.8328, 0.4893], ["Si", 0.0011, 0.3342, 0.49], ["C", 0.1667, 0.5, 0.4771], ["C", 0.3333, 0.8333, 0.4771], ["C", 0.1667, 1.0, 0.4771], ["C", 0.3333, 0.3333, 0.4771], ["C", 0.5, 0.6667, 0.4771], ["C", 0.5, 0.1667, 0.4771], ["C", 0.6667, 0.5, 0.4771], ["C", 0.8333, 0.8333, 0.4771], ["C", 0.6667, 1.0, 0.4771], ["C", 0.8333, 0.3333, 0.4771], ["C", 0.0, 0.6667, 0.4771], ["C", 0.0, 0.1667, 0.4771], ["Si", 0.1667, 0.5, 0.4398], ["Si", 0.3333, 0.8333, 0.4398], ["Si", 0.1667, 1.0, 0.4398], ["Si", 0.3333, 0.3333, 0.4398], ["Si", 0.5, 0.6667, 0.4398], ["Si", 0.5, 0.1667, 0.4398], ["Si", 0.6667, 0.5, 0.4398], ["Si", 0.8333, 0.8333, 0.4398], ["Si", 0.6667, 1.0, 0.4398], ["Si", 0.8333, 0.3333, 0.4398], ["Si", 0.0, 0.6667, 0.4398], ["Si", 0.0, 0.1667, 0.4398], ["C", 0.1667, 0.6667, 0.4274], ["C", 0.3333, 0.0, 0.4274], ["C", 0.1667, 0.1667, 0.4274], ["C", 0.3333, 0.5, 0.4274], ["C", 0.5, 0.8333, 0.4274], ["C", 0.5, 0.3333, 0.4274], ["C", 0.6667, 0.6667, 0.4274], ["C", 0.8333, 0.0, 0.4274], ["C", 0.6667, 0.1667, 0.4274], ["C", 0.8333, 0.5, 0.4274], ["C", 0.0, 0.8333, 0.4274], ["C", 0.0, 0.3333, 0.4274], ["Si", 0.1667, 0.6667, 0.3903], ["Si", 0.3333, 0.0, 0.3903], ["Si", 0.1667, 0.1667, 0.3903], ["Si", 0.3333, 0.5, 0.3903], ["Si", 0.5, 0.8333, 0.3903], ["Si", 0.5, 0.3333, 0.3903], ["Si", 0.6667, 0.6667, 0.3903], ["Si", 0.8333, 0.0, 0.3903], ["Si", 0.6667, 0.1667, 0.3903], ["Si", 0.8333, 0.5, 0.3903], ["Si", 0.0, 0.8333, 0.3903], ["Si", 0.0, 0.3333, 0.3903], ["C", 1.0, 0.5, 0.378], ["C", 0.1667, 0.8333, 0.378], ["C", 0.0, 0.0, 0.378], ["C", 0.1667, 0.3333, 0.378], ["C", 0.3333, 0.6667, 0.378], ["C", 0.3333, 0.1667, 0.378], ["C", 0.5, 0.5, 0.378], ["C", 0.6667, 0.8333, 0.378], ["C", 0.5, 1.0, 0.378], ["C", 0.6667, 0.3333, 0.378], ["C", 0.8333, 0.6667, 0.378], ["C", 0.8333, 0.1667, 0.378], ["Si", 1.0, 0.5, 0.3408], ["Si", 0.1667, 0.8333, 0.3408], ["Si", 0.0, 0.0, 0.3408], ["Si", 0.1667, 0.3333, 0.3408], ["Si", 0.3333, 0.6667, 0.3408], ["Si", 0.3333, 0.1667, 0.3408], ["Si", 0.5, 0.5, 0.3408], ["Si", 0.6667, 0.8333, 0.3408], ["Si", 0.5, 1.0, 0.3408], ["Si", 0.6667, 0.3333, 0.3408], ["Si", 0.8333, 0.6667, 0.3408], ["Si", 0.8333, 0.1667, 0.3408], ["C", 0.1667, 0.6667, 0.3284], ["C", 0.3333, 0.0, 0.3284], ["C", 0.1667, 0.1667, 0.3284], ["C", 0.3333, 0.5, 0.3284], ["C", 0.5, 0.8333, 0.3284], ["C", 0.5, 0.3333, 0.3284], ["C", 0.6667, 0.6667, 0.3284], ["C", 0.8333, 0.0, 0.3284], ["C", 0.6667, 0.1667, 0.3284], ["C", 0.8333, 0.5, 0.3284], ["C", 0.0, 0.8333, 0.3284], ["C", 0.0, 0.3333, 0.3284], ["H", 0.1667, 0.6667, 0.3074], ["H", 0.3333, 0.0, 0.3074], ["H", 0.1667, 0.1667, 0.3074], ["H", 0.3333, 0.5, 0.3074], ["H", 0.5, 0.8333, 0.3074], ["H", 0.5, 0.3333, 0.3074], ["H", 0.6667, 0.6667, 0.3074], ["H", 0.8333, 0.0, 0.3074], ["H", 0.6667, 0.1667, 0.3074], ["H", 0.8333, 0.5, 0.3074], ["H", 0.0, 0.8333, 0.3074], ["H", 0.0, 0.3333, 0.3074], ["Si", 0.9965, 0.4954, 0.0013], ["Si", 0.17, 0.8322, 0.9991], ["Si", 0.0035, 0.0024, 0.9972], ["Si", 0.1636, 0.3324, 0.0013], ["Si", 0.3264, 0.6625, 0.0004], ["Si", 0.3359, 0.1696, 0.0005], ["Si", 0.5003, 0.4984, 0.0004], ["Si", 0.6583, 0.8332, 0.999], ["Si", 0.5034, 0.0036, 0.0009], ["Si", 0.6674, 0.3346, 0.0018], ["Si", 0.835, 0.6682, 0.9973], ["Si", 0.8336, 0.1666, 0.0016], ["C", 0.1626, 0.664, 0.0127], ["C", 0.3343, 0.0015, 0.0117], ["C", 0.1679, 0.1677, 0.0119], ["C", 0.3331, 0.4993, 0.0119], ["C", 0.4943, 0.8316, 0.0124], ["C", 0.5008, 0.3339, 0.0137], ["C", 0.6665, 0.6689, 0.0106], ["C", 0.8312, 0.9969, 0.0111], ["C", 0.6683, 0.1686, 0.0132], ["C", 0.8335, 0.5019, 0.0122], ["C", 0.0025, 0.8345, 0.0105], ["C", 0.9994, 0.3323, 0.0141], ["Si", 0.1655, 0.6662, 0.0496], ["Si", 0.3331, 0.0001, 0.0493], ["Si", 0.1666, 0.1664, 0.0492], ["Si", 0.3334, 0.4998, 0.0495], ["Si", 0.4989, 0.8328, 0.0495], ["Si", 0.5, 0.3334, 0.0501], ["Si", 0.6671, 0.6676, 0.0487], ["Si", 0.833, 0.9987, 0.0489], ["Si", 0.667, 0.1671, 0.05], ["Si", 0.8336, 0.5009, 0.0494], ["Si", 0.0004, 0.8334, 0.0484], ["Si", 0.9999, 0.3331, 0.0504], ["C", 0.1667, 0.5, 0.0618], ["C", 0.3333, 0.8333, 0.0618], ["C", 0.1667, 1.0, 0.0618], ["C", 0.3333, 0.3333, 0.0618], ["C", 0.5, 0.6667, 0.0618], ["C", 0.5, 0.1667, 0.0618], ["C", 0.6667, 0.5, 0.0618], ["C", 0.8333, 0.8333, 0.0618], ["C", 0.6667, 1.0, 0.0618], ["C", 0.8333, 0.3333, 0.0618], ["C", 0.0, 0.6667, 0.0618], ["C", 0.0, 0.1667, 0.0618], ["Si", 0.1667, 0.5, 0.099], ["Si", 0.3333, 0.8333, 0.099], ["Si", 0.1667, 1.0, 0.099], ["Si", 0.3333, 0.3333, 0.099], ["Si", 0.5, 0.6667, 0.099], ["Si", 0.5, 0.1667, 0.099], ["Si", 0.6667, 0.5, 0.099], ["Si", 0.8333, 0.8333, 0.099], ["Si", 0.6667, 1.0, 0.099], ["Si", 0.8333, 0.3333, 0.099], ["Si", 0.0, 0.6667, 0.099], ["Si", 0.0, 0.1667, 0.099], ["C", 0.1667, 0.6667, 0.1114], ["C", 0.3333, 0.0, 0.1114], ["C", 0.1667, 0.1667, 0.1114], ["C", 0.3333, 0.5, 0.1114], ["C", 0.5, 0.8333, 0.1114], ["C", 0.5, 0.3333, 0.1114], ["C", 0.6667, 0.6667, 0.1114], ["C", 0.8333, 0.0, 0.1114], ["C", 0.6667, 0.1667, 0.1114], ["C", 0.8333, 0.5, 0.1114], ["C", 0.0, 0.8333, 0.1114], ["C", 0.0, 0.3333, 0.1114], ["Si", 0.1667, 0.6667, 0.1485], ["Si", 0.3333, 0.0, 0.1485], ["Si", 0.1667, 0.1667, 0.1485], ["Si", 0.3333, 0.5, 0.1485], ["Si", 0.5, 0.8333, 0.1485], ["Si", 0.5, 0.3333, 0.1485], ["Si", 0.6667, 0.6667, 0.1485], ["Si", 0.8333, 0.0, 0.1485], ["Si", 0.6667, 0.1667, 0.1485], ["Si", 0.8333, 0.5, 0.1485], ["Si", 0.0, 0.8333, 0.1485], ["Si", 0.0, 0.3333, 0.1485], ["C", 1.0, 0.5, 0.1608], ["C", 0.1667, 0.8333, 0.1608], ["C", 0.0, 0.0, 0.1608], ["C", 0.1667, 0.3333, 0.1608], ["C", 0.3333, 0.6667, 0.1608], ["C", 0.3333, 0.1667, 0.1608], ["C", 0.5, 0.5, 0.1608], ["C", 0.6667, 0.8333, 0.1608], ["C", 0.5, 1.0, 0.1608], ["C", 0.6667, 0.3333, 0.1608], ["C", 0.8333, 0.6667, 0.1608], ["C", 0.8333, 0.1667, 0.1608], ["Si", 1.0, 0.5, 0.198], ["Si", 0.1667, 0.8333, 0.198], ["Si", 0.0, 0.0, 0.198], ["Si", 0.1667, 0.3333, 0.198], ["Si", 0.3333, 0.6667, 0.198], ["Si", 0.3333, 0.1667, 0.198], ["Si", 0.5, 0.5, 0.198], ["Si", 0.6667, 0.8333, 0.198], ["Si", 0.5, 1.0, 0.198], ["Si", 0.6667, 0.3333, 0.198], ["Si", 0.8333, 0.6667, 0.198], ["Si", 0.8333, 0.1667, 0.198], ["C", 0.1667, 0.6667, 0.2104], ["C", 0.3333, 0.0, 0.2104], ["C", 0.1667, 0.1667, 0.2104], ["C", 0.3333, 0.5, 0.2104], ["C", 0.5, 0.8333, 0.2104], ["C", 0.5, 0.3333, 0.2104], ["C", 0.6667, 0.6667, 0.2104], ["C", 0.8333, 0.0, 0.2104], ["C", 0.6667, 0.1667, 0.2104], ["C", 0.8333, 0.5, 0.2104], ["C", 0.0, 0.8333, 0.2104], ["C", 0.0, 0.3333, 0.2104], ["H", 0.1667, 0.6667, 0.2315], ["H", 0.3333, 0.0, 0.2315], ["H", 0.1667, 0.1667, 0.2315], ["H", 0.3333, 0.5, 0.2315], ["H", 0.5, 0.8333, 0.2315], ["H", 0.5, 0.3333, 0.2315], ["H", 0.6667, 0.6667, 0.2315], ["H", 0.8333, 0.0, 0.2315], ["H", 0.6667, 0.1667, 0.2315], ["H", 0.8333, 0.5, 0.2315], ["H", 0.0, 0.8333, 0.2315], ["H", 0.0, 0.3333, 0.2315], ["O", 0.517, 0.3417, 0.9255], ["Ba", 0.8712, 0.0386, 0.6044], ["O", 0.4948, 0.9441, 0.7611], ["Si", 0.2516, 0.7355, 0.9482], ["O", 0.3343, 0.1385, 0.5698], ["O", 0.6849, 0.0027, 0.9255], ["O", 0.7787, 0.1719, 0.7582], ["Ba", 0.9825, 0.9848, 0.6636], ["O", 0.662, 0.8067, 0.5713], ["Si", 0.5677, 0.9278, 0.9477], ["O", 0.3107, 0.98, 0.6131], ["O", 0.7002, 0.6136, 0.7162], ["O", 0.6671, 0.1328, 0.6122], ["O", 0.1189, 0.0622, 0.8945], ["Ba", 0.1328, 0.4626, 0.6033], ["O", 0.0289, 0.157, 0.8519], ["O", 0.3578, 0.7051, 0.689], ["O", 0.9893, 0.3131, 0.9252], ["Ba", 0.1909, 0.8454, 0.8887], ["Si", 0.2951, 0.5534, 0.671], ["O", 0.4975, 0.4733, 0.9682], ["O", 0.0051, 0.8948, 0.8527], ["O", 0.9005, 0.7088, 0.8919], ["Ba", 0.3248, 0.2797, 0.6096], ["O", 0.6505, 0.3046, 0.6827], ["O", 0.6331, 0.395, 0.7839], ["Ba", 0.0124, 0.0788, 0.8031], ["O", 0.1809, 0.32, 0.5715], ["Si", 0.382, 0.9944, 0.7487], ["Si", 0.9895, 0.3222, 0.9563], ["O", 0.8058, 0.661, 0.5697], ["O", 0.3267, 0.6005, 0.6401], ["O", 0.9547, 0.7202, 0.6615], ["O", 0.1361, 0.6612, 0.9252], ["O", 0.2001, 0.9683, 0.8053], ["O", 0.8349, 0.2077, 0.5719], ["Si", 0.1195, 0.8232, 0.7863], ["Si", 0.2923, 0.3973, 0.7744], ["Ba", 0.6798, 0.5573, 0.6653], ["O", 0.1194, 0.4604, 0.6784], ["O", 0.6547, 0.3371, 0.9692], ["Si", 0.4749, 0.2573, 0.7876], ["O", 0.0931, 0.1931, 0.6305], ["Ba", 0.8475, 0.5085, 0.9278], ["O", 0.7423, 0.6674, 0.8462], ["O", 0.0174, 0.0175, 0.9659], ["O", 0.4369, 0.1572, 0.7607], ["O", 0.9595, 0.7976, 0.7808], ["Ba", 0.838, 0.8562, 0.9324], ["Ba", 0.1018, 0.6845, 0.6984], ["O", 0.3019, 0.6481, 0.9684], ["Si", 0.3249, 0.9904, 0.5822], ["Ba", 0.9854, 0.7021, 0.6077], ["O", 0.1838, 0.8495, 0.5692], ["Ba", 0.4823, 0.6381, 0.7269], ["O", 0.1969, 0.8253, 0.9671], ["O", 0.7593, 0.002, 0.6576], ["O", 0.1218, 0.3335, 0.7815], ["O", 0.2172, 0.8798, 0.7586], ["Ba", 0.4085, 0.7833, 0.8058], ["O", 0.004, 0.9827, 0.5721], ["O", 0.0051, 0.5327, 0.5702], ["Ba", 0.687, 0.6468, 0.8005], ["O", 0.971, 0.4935, 0.7356], ["Si", 0.5132, 0.3365, 0.9564], ["O", 0.629, 0.8368, 0.9664], ["Si", 0.3204, 0.0399, 0.8293], ["O", 0.3627, 0.1935, 0.9679], ["O", 0.8486, 0.1847, 0.9695], ["O", 0.5209, 0.5174, 0.5715], ["Si", 0.0985, 0.0647, 0.8632], ["O", 0.7079, 0.913, 0.7815], ["Ba", 0.0357, 0.2937, 0.7242], ["O", 0.3826, 0.4718, 0.6815], ["O", 0.6863, 0.9319, 0.7292], ["O", 0.3488, 0.9235, 0.8436], ["O", 0.3797, 0.003, 0.7176], ["O", 0.3343, 0.6676, 0.5729], ["Si", 0.7501, 0.2688, 0.5927], ["O", 0.4032, 0.5651, 0.7824], ["Ba", 0.8244, 0.1244, 0.8862], ["Si", 0.6775, 0.998, 0.7576], ["O", 0.4079, 0.8368, 0.933], ["O", 0.3033, 0.3747, 0.7429], ["O", 0.3424, 0.293, 0.7908], ["O", 0.8347, 0.6631, 0.9657], ["O", 0.529, 0.017, 0.9691], ["Ba", 0.8414, 0.2801, 0.6555], ["O", 0.7902, 0.8793, 0.8812], ["O", 0.9881, 0.4667, 0.9686], ["O", 0.8551, 0.4021, 0.6123], ["O", 0.466, 0.1623, 0.8137], ["O", 0.0724, 0.0749, 0.7092], ["Ba", 0.3388, 0.2283, 0.7051], ["O", 0.6866, 0.6774, 0.614], ["O", 0.1387, 0.3328, 0.9688], ["O", 0.1369, 0.6933, 0.7978], ["Ba", 0.4877, 0.8365, 0.612], ["Si", 0.6652, 0.6616, 0.5831], ["Ba", 0.8893, 0.853, 0.7337], ["O", 0.663, 0.3183, 0.5722], ["Ba", 0.9382, 0.435, 0.783], ["O", 0.2582, 0.1188, 0.8486], ["Si", 0.8458, 0.7766, 0.8683], ["Ba", 0.5604, 0.9731, 0.6863], ["O", 0.4696, 0.9903, 0.5701], ["Ba", 0.2338, 0.2628, 0.9269], ["Ba", 0.7026, 0.3792, 0.7298]]}, "definitions": "The barrier for holes is the channel's valence edge less the insulator's, and that for electrons is the insulator's conduction edge less the channel's. By our own rule, the glass's valence edge passes over one filled level for every 20 anions, which in oxides usually puts it 0.2 to 0.7 eV under the highest, and with nitrogen can put it further. Its conduction edge passes over up to as many empty levels that are spread over fewer than ten atoms.", "run_times": ["r²SCAN and HSE06 on the channel's crystal (8 atoms): 8 s on 16 vCPUs (Intel Xeon).", "melt, quench and vibrations of the glass with PET-MAD, 6 runs (101 atoms): 2,441 to 2,555 s each on 4 vCPUs (AMD EPYC).", "r²SCAN relaxation of the glass in the DFT code, 6 runs (101 atoms): 226 to 687 s each on 16 vCPUs (AMD EPYC, Intel Xeon).", "levels of the glass in the DFT code, once with HSE06 and twice with dielectric-dependent PBE0, 6 runs (101 atoms): 217 to 261 s each on 16 vCPUs (AMD EPYC).", "melt and quench of the insulator on the channel with PET-MAD, 10 runs (276 atoms): 920 to 2,690 s each on 16 vCPUs (AMD EPYC, Intel Xeon).", "r²SCAN relaxation of the stack in the DFT code, 10 runs (372 atoms): 213 to 1,163 s each on 16 vCPUs (AMD EPYC, Intel Xeon)."]}